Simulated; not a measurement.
{"formula": "Cs2PuI4Cl2", "space_group": "C2/m", "property": "orbital make-up of the electronic states", "method": {"name": "r²SCAN+U (U = 1 eV on Pu), with Löwdin's projections of the states", "program": "dft", "known_error": "We haven't tested it with a U on an f shell, and without a U another choice of orbitals often changes a share by 10 to 60% of itself, and typically moves a centre by 0.1 eV, or by 0.3 for an early metal's d and 0.7 for a metal's p."}, "notes": ["The DFT code projects the states on free atoms' orbitals, made orthogonal by Löwdin's method, and our own script averages over energy, so counts and shares are approximate.", "A shell's centre is the mean energy of the middle 80% of its filled states, over all its element's atoms, and its marks are the means around their 10% and 90% points. Its count includes its share of the bonds, so a formally empty shell has one too.", "Energies are from the valence-band top, and states are counted down to −12 eV, or −17 for Cs 5p, Pu 6d, I 5p and Cl 3p. A shell may have gaps between its marks, so its centre is a mean and needn't be a level. Weight in a distant band can pull a mark far out, and the centre too.", "The U lowers the filled states of the shell that it acts on and raises the empty ones, so these figures depend on its size.", "In reality the 5f states of Pu are much changed by spin–orbit coupling and by correlation, which are left out, so their figures are only a rough guide.", "The shares of the highest filled and the lowest empty state are means over any states that are degenerate with them. Those within 0.3 eV can differ, since a flatter band nearby can outweigh that state.", "The rest of the states lies in shells that aren't named, such as most elements' outer s, or in no orbital, as between the atoms. Most metals' empty p shells aren't projected on, so their neighbours' counts and shares take in part of that weight.", "The empty d shell of Cs isn't projected on, so the other atoms' shares take in part of that weight.", "The d shell of Pu is wide enough to take in part of the neighbours' states, so its weight in the filled states can be too high.", "These states are calculated without spin–orbit coupling, which would split Cs 5p and I 5p.", "The remaining notes are on the crystal's structure and ground state.", "r²SCAN+U can choose the wrong magnetic order, or give one to a crystal that really has none."], "caution": "The crystal's structure or ground state is in some doubt; see the notes after the results.", "values": {"filled_shells": {"Cs 5p": {"electrons_per_atom": 6.0, "centre_eV": -7.25, "lower_mark_eV": -7.3, "upper_mark_eV": -7.2}, "Pu 6d": {"electrons_per_atom": 2.4, "centre_eV": null, "lower_mark_eV": null, "upper_mark_eV": -1.2}, "Pu 5f": {"electrons_per_atom": 5.0, "centre_eV": -2.0, "lower_mark_eV": -2.7, "upper_mark_eV": -0.6}, "I 5p": {"electrons_per_atom": 5.3, "centre_eV": -1.02, "lower_mark_eV": -2.2, "upper_mark_eV": -0.3}, "Cl 3p": {"electrons_per_atom": 5.4, "centre_eV": -2.2, "lower_mark_eV": -3.2, "upper_mark_eV": -1.0}}, "shares_within_0.3_eV_of_the_valence_band_top_percent": {"I 5p": 91, "Pu 5f": 4, "Cl 3p": 3, "Pu 6d": 1, "the rest": 1}, "shares_within_0.3_eV_of_the_conduction_band_bottom_percent": {"Pu 5f": 78, "I 5p": 15, "Cl 3p": 5, "the rest": 2}, "shares_of_the_highest_filled_state_percent": {"I 5p": 97, "Cl 3p": 1, "Pu 6d": 1, "the rest": 1}, "shares_of_the_lowest_empty_state_percent": {"Pu 5f": 90, "I 5p": 6, "Cl 3p": 2, "the rest": 1}}, "structure": {"cell": {"a": 13.651, "b": 8.326, "c": 6.934, "beta": 99.04}, "sites": [["Cs", "4i", 0.3394, 0, 0.7019], ["Pu", "2a", 0, 0, 0], ["I", "8j", 0.1006, 0.2532, 0.7894], ["Cl", "4i", 0.1465, 0, 0.286]], "relaxed_in": "r²SCAN+U (U = 1 eV on Pu)", "starting_structure": "a calculated one from the Alexandria database"}, "ground_state": {"method": "r²SCAN+U", "program": "dft", "energy_above_hull_meV_per_atom": 43, "magnetic_order": "antiferromagnetic"}, "notes_on_the_results": {"notes": ["Part of Pu 6d lies far down, among the s bands, which pull its lower mark down to −12.6 eV, and can pull its centre too, which comes out at −3.82 eV, so neither is given as a value.", "The highest energy at which Cs 5p holds most of the states is −7.20 eV, and the next band begins 3.80 eV above that.", "The remaining notes are on the crystal's structure and ground state.", "The ground state's moments on plutonium are the spins alone, without the orbital moments that spin–orbit coupling brings. The real moments on plutonium, and their order, may be quite different, or they may vanish.", "The electrons with a U may settle in several states, and this is the lowest that a search found in this cell."]}, "run_times": {"this_property": ["r²SCAN+U single point with density of states (18 atoms, 60 k-points, 224-point k-mesh for the density of states, spin-polarised): 1.7 min on 16 vCPUs (AMD EPYC)."]}}